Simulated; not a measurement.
{"formula": "ScInSeS", "space_group": "R3m", "property": "Bader charges", "method": {"name": "r²SCAN, with Bader's analysis of the density", "program": "our DFT code", "known_error": "In our tests on over 100 crystals, our DFT code's and VASP's mean charges of an element differed by 0.01 e in the median, and by about 0.3 e at most, in perchlorates, where our DFT code's match a calculation with all the electrons."}, "notes": ["A Bader charge is not an oxidation state: in a salt it's usually smaller, and in an alloy it also counts how the atoms share the space.", "Our own script averages the atoms' charges, and gives any maximum of the density on a bond between two like atoms of a non-metal or metalloid to those atoms."], "structure": {"cell": {"a": 3.826, "c": 23.151}, "sites": [["Sc", "3a", 0, 0, 0], ["In", "3a", 0, 0, 0.1696], ["Se", "3a", 0, 0, 0.5954], ["S", "3a", 0, 0, 0.3896]], "relaxed_in": "r²SCAN", "starting_structure": "a calculated one from the Alexandria database"}, "values": {"mean_charges_e": {"Sc": 1.83, "In": 0.65, "Se": -1.21, "S": -1.28}, "mean_basin_volumes_Å3": {"Sc": 10.5, "In": 27.9, "Se": 30.0, "S": 29.5}}, "ground_state": {"method": "r²SCAN", "program": "our DFT code", "energy_above_hull_meV_per_atom": 78, "magnetic_order": "none"}, "notes_on_the_results": {"notes": ["The remaining notes are on the crystal's structure and ground state.", "At its size, the gap in r²SCAN is typically 20 to 40% too narrow, by our tests, and can be under half the real one."]}, "run_times": {"this_property": ["Our DFT code, r²SCAN single point with Bader charges (4 atoms, 400 k-points): 7 s on 4 vCPUs (AMD EPYC)."]}}